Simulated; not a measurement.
{"formula": "CeWO4Cl", "space_group": "Pc", "property": "a calculation that gave no result", "of": "relaxed structure and ground state", "method": {"name": "optB88-vdW", "program": "VASP 6.6.1", "in_general": "The crystal is relaxed with density functional theory in VASP, a plane-wave PAW code, using optB88-vdW, a nonlocal van der Waals functional, with spin. DFT starts from a learned potential's guess (PET-MAD or PET-OMat) where that lies near the starting structure, and from the starting structure too where the guess goes far. A few collinear magnetic orders are tried wherever a moment survives, and the relaxation keeps the starting symmetry unless such an order lowers it. All this is at 0 K, for perfectly ordered crystals, without zero-point energy, spin–orbit coupling or a Hubbard U. VASP gives the energies, forces and stresses, and our own optimiser moves the atoms and the cell, with the stress corrected for the finite cutoff."}, "notes": ["Its times may leave out other runs that it had begun."], "structure": {"relaxed_in": null, "starting_structure": "a measured one from the Crystallography Open Database", "before_relaxation": {"space_group": "Pc", "cell": {"a": 19.606, "b": 5.895, "c": 7.801, "beta": 101.47}, "sites": [["Ce", "2a", 0, 0.0523, 0], ["Ce", "2a", 0.2076, 0.447, 0.8499], ["Ce", "2a", 0.5, 0.0542, 0.7458], ["Ce", "2a", 0.7077, 0.4475, 0.1028], ["W", "2a", 0.2817, 0.0029, 0.1087], ["W", "2a", 0.4254, 0.4984, 0.9294], ["W", "2a", 0.7819, 0.0014, 0.9141], ["W", "2a", 0.9262, 0.497, 0.7389], ["O", "2a", 0.2398, 0.276, 0.586], ["O", "2a", 0.2408, 0.2702, 0.1498], ["O", "2a", 0.2746, 0.0764, 0.8788], ["O", "2a", 0.335, 0.494, 0.9282], ["O", "2a", 0.3714, 0.008, 0.673], ["O", "2a", 0.4269, 0.4361, 0.705], ["O", "2a", 0.47, 0.243, 0.0193], ["O", "2a", 0.4741, 0.2338, 0.4542], ["O", "2a", 0.7403, 0.2711, 0.8424], ["O", "2a", 0.7413, 0.2776, 0.3952], ["O", "2a", 0.7705, 0.0649, 0.1379], ["O", "2a", 0.834, 0.487, 0.669], ["O", "2a", 0.8715, 0.028, 0.4291], ["O", "2a", 0.9343, 0.4565, 0.9679], ["O", "2a", 0.9731, 0.239, 0.2623], ["O", "2a", 0.9741, 0.2463, 0.7056], ["Cl", "2a", 0.0917, 0.4903, 0.0445], ["Cl", "2a", 0.1145, 0.0108, 0.8077], ["Cl", "2a", 0.5919, 0.4882, 0.7957], ["Cl", "2a", 0.615, 0.0153, 0.0579]]}}, "notes_on_the_results": {"notes": ["It was stopped before it finished."]}, "run_times": {"this_calculation": ["The learned potential PET-MAD, first guess at the structure, which DFT may not use (56 atoms): 25 s on 4 vCPUs (AMD EPYC).", "VASP, optB88-vdW single point, 2 runs (56 atoms, 9 k-points, spin-polarised, light settings): 2.3 to 2.7 h each on 32 vCPUs (AMD EPYC).", "The learned potential PET-OMat, finite-difference Hessian to precondition DFT's relaxation, 2 runs (56 atoms): 42 to 47 s each on 4 vCPUs (AMD EPYC).", "VASP, optB88-vdW relaxation, unfinished, 2 runs (56 atoms, spin-polarised): 5.0 h (24 k-points) and 10 h (9 k-points) on 32 vCPUs.", "Together these used 640 vCPU-hours."]}}